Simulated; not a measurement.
{"formula": "La4Pd2N", "space_group": "C2/m", "property": "orbital make-up of the electronic states", "method": {"name": "r²SCAN, with Löwdin's projections of the states", "program": "our DFT code", "known_error": "In our tests on 61 crystals, our DFT code and VASP agreed within 0.05 eV on a centre and 1 point on a share nine times in ten, but another choice of orbitals often changes a share by 10 to 60% of itself, and typically moves a centre by 0.1 eV, or by 0.3 for an early metal's d and 0.7 for a metal's p."}, "notes": ["Our DFT code projects the states on free atoms' orbitals, made orthogonal by Löwdin's method, and our own script averages over energy, so counts and shares are approximate.", "A shell's centre is the mean energy of the middle 80% of its filled states, over all its element's atoms, and its marks are the means around their 10% and 90% points. Its count includes its share of the bonds, so a formally empty shell has one too.", "What a shell has below the lowest energy that is counted, as in the 2s bands of N, O and F, is left out, so its count can be short.", "Energies are from the Fermi level, and states are counted down to −12 eV. A shell may have gaps between its marks, so its centre is a mean and needn't be a level. Weight in a distant band can pull a mark far out, and the centre too.", "Densities of states are of both spins, and are converged to about 5%, except beside narrow peaks and in dips. Those at the Fermi level are averaged over about 0.1 eV, so beside a steep edge they take in its tail.", "The rest of the states lies in shells that aren't named, such as most elements' outer s, or in no orbital, as between the atoms. Most metals' empty p shells aren't projected on, so their neighbours' counts and shares take in part of that weight.", "The d shell of La is wide enough to take in part of the neighbours' states, so its weight in the filled states and at the Fermi level can be too high.", "The f shell of La is empty in the free atom, so its count is mixed in from other states, and its weight in the filled states and at the Fermi level depends much on the projection."], "caution": "The crystal's structure or ground state is in some doubt; see the notes after the results.", "values": {"filled_shells": {"La 5d": {"electrons_per_atom": 1.9, "centre_eV": -1.9, "lower_mark_eV": -3.7, "upper_mark_eV": -0.2}, "La 4f": {"electrons_per_atom": 0.2, "centre_eV": -2.0, "lower_mark_eV": -3.6, "upper_mark_eV": -0.2}, "Pd 4d": {"electrons_per_atom": 9.2, "centre_eV": -3.27, "lower_mark_eV": -3.9, "upper_mark_eV": -2.6}, "N 2p": {"electrons_per_atom": 3.9, "centre_eV": -3.0, "lower_mark_eV": -3.8, "upper_mark_eV": -1.9}}, "states_at_the_fermi_level_per_eV_per_atom": 0.68, "mean_states_per_eV_per_atom_in_ranges_from_the_fermi_level": {"−1.5 to 0 eV": 0.59, "−0.3 to 0 eV": 0.66, "0 to 0.3 eV": 0.79, "0 to 1.5 eV": 0.9}, "shares_at_the_fermi_level_percent": {"La 5d": 69, "La 4f": 6, "Pd 4d": 5, "N 2p": 2, "the rest": 17}, "states_at_the_fermi_level_per_eV_per_atom_of_its_element": {"La 5d": 0.82, "La 4f": 0.075, "Pd 4d": 0.13, "N 2p": 0.12}}, "structure": {"cell": {"a": 13.338, "b": 3.875, "c": 8.387, "beta": 125.38}, "sites": [["La", "4i", 0.0858, 0, 0.3674], ["La", "4i", 0.3488, 0, 0.9353], ["Pd", "4i", 0.3734, 0, 0.3154], ["N", "2a", 0, 0, 0]], "relaxed_in": "r²SCAN", "starting_structure": "a calculated one from the Alexandria database"}, "ground_state": {"method": "r²SCAN", "program": "our DFT code", "energy_above_hull_meV_per_atom": 40, "magnetic_order": "antiferromagnetic", "kind_of_order_is_decided_in_this_method": false}, "notes_on_the_results": {"notes": ["Within 1.5 eV of the Fermi level the density of states, per eV and atom and averaged over about 0.1 eV, is highest (1.32) at the upper end of that range. Within 1.5 eV of the Fermi level it is lowest (0.26) at −1.10 eV.", "The remaining notes are on the crystal's structure and ground state.", "The magnetic order is undecided, since the lowest states are too close to rank with confidence. Only some starts reach its moments, and DFT often gives such a metal moments that the real one lacks, so this one's may not be real."]}, "run_times": {"this_property": ["Our DFT code, r²SCAN single point with density of states (14 atoms, 180 k-points, 816-point k-mesh for the density of states, spin-polarised): 1.7 min on 16 vCPUs (AMD EPYC)."]}}